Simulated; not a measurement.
{"formula": "Ba5AuZn4", "space_group": "P4/mmm", "property": "plasma frequency and Fermi velocity", "method": {"name": "r²SCAN", "program": "The DFT code and BoltzTraP2 26.3.1", "known_error": "In our tests on 28 metals, its plasma frequencies missed the measured ones by 13% in the median and were mostly too high, most of all in the magnets Fe and FeSn, at 1.7 and 2.6 times the measured."}, "notes": ["BoltzTraP2 interpolated the bands from 180 irreducible k-points. The sums over the Fermi surface are at 300 K, without spin–orbit coupling. The plasma frequency is Drude's, unscreened. All electrons are taken to have one mean free path λ, which isn't calculated. Correlations that make electrons heavier are left out."], "values": {"plasma_frequency_eV": 4.15, "rms_fermi_velocity_1e5_m_per_s": 5.06, "resistivity_times_mean_free_path_1e-16_ohm_m2": 15.5, "lowest_plasma_frequency_eV": 3.88, "highest_plasma_frequency_eV": 4.28, "resistivity_times_mean_free_path_along_best_axis_1e-16_ohm_m2": 13.7, "resistivity_times_mean_free_path_along_worst_axis_1e-16_ohm_m2": 20.9}, "structure": {"cell": {"a": 4.055, "c": 20.406}, "sites": [["Ba", "1a", 0, 0, 0], ["Ba", "2g", 0, 0, 0.2011], ["Ba", "2g", 0, 0, 0.4037], ["Au", "1d", 0.5, 0.5, 0.5], ["Zn", "2h", 0.5, 0.5, 0.1012], ["Zn", "2h", 0.5, 0.5, 0.3001]], "relaxed_in": "r²SCAN", "starting_structure": "a calculated one from the Alexandria database"}, "ground_state": {"method": "r²SCAN", "program": "dft", "energy_above_hull_meV_per_atom": 38, "magnetic_order": "none"}, "notes_on_the_results": {"notes": ["The plasma frequency is 4.28 eV in the ab plane and 3.88 along c, with a root mean square of 4.15. On their own k-mesh, these sums have 0.86 states per eV and atom at the Fermi level.", "The resistivity times λ is 13.7 × 10⁻¹⁶ Ω m² in the ab plane and 20.9 along c, with a harmonic mean of 15.5."]}, "run_times": {"this_property": ["r²SCAN single point with band energies (10 atoms, 128 k-points, bands at 40 k-points): 27 s on 4 vCPUs (AMD EPYC).", "r²SCAN single point with band energies, 4 runs (10 atoms, 128 k-points): from 11 s (bands at 84 k-points) to 29 s (bands at 320 k-points) on 16 vCPUs (AMD EPYC), summing to 79 s.", "BoltzTraP2, band interpolation and Boltzmann transport, 3 runs (10 atoms, 11 bands): from 6 s (40 irreducible k-points) to 7 s (84 irreducible k-points) on 4 vCPUs (AMD EPYC), summing to 19 s.", "Together these used 24 vCPU-minutes."]}}